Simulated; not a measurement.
{"material": "amorphous As₃₆Ge₂₆Se₃₈", "family": "selector and phase-change alloys", "design": {"base": "As", "second": "Ge", "second_percent": 26, "third": "Se", "third_percent": 38, "fourth": null, "fourth_percent": 0}, "nominal_atomic_percent": {"As": 36.0, "Ge": 26.0, "Se": 38.0}, "method": "A learned potential (a NEP) cooled 6 melts of about 100 atoms (starting temperature 1200 K) at 0.7 K/ps, under 0.3 GPa, and another, PET-MAD, annealed them. r²SCAN+rVV10 then relaxed each glass's atoms and volume at 0 K. The melts were cooled under a load, which was chosen to bring six trial glasses near their measured densities. So fast a quench leaves more disorder than a real glass has, and the composition may really crystallise or unmix. VASP then calculated the cells in r²SCAN+rVV10 at one k-point, without spin. A cell counts as relaxed if no force is over 0.15 eV/Å. A learned potential proposes how the ions follow a strain or a field, and directions in which it slides are pinned. That can leave one cell's modulus a fifth too high. The moduli are Voigt's averages, an upper bound. Neighbours are counted within 0.4 Å of the sum of their covalent radii but not across four-membered rings, and their means are over the atoms. The mean bond length averages each kind of bond's median. The formation energy is from the elements' crystals and molecules, whose runs had their own cutoff and k-meshes, with no correction. The electrons' responses are plain r²SCAN's. The spectrum is of independent electrons on a finer mesh, with the empty bands raised by HSE06's shift. Tauc's line is fitted where α is 100,000 to 400,000 per cm. The index is at 1550 nm, from that spectrum alone. The index leaves out the defects' absorption, below the Tauc gap or under 0.25 eV in r²SCAN. A nearly gapless cell's index can be a fifth from the others'.", "check_against_measurements": {"summary": "Against measurements on chalcogenide films and glasses, this method's mean error, and its root-mean-square error in a change, were: density 3% low and 4% (32 cases, and 1 with no value); Young's modulus 14% low and 20% (32 cases); index 7% high and 11% (18 cases); dielectric constant κ 4% high and 24% (8 cases, and 2 with no value); Tauc gap 22% low and 29% (27 cases). Over amorphous materials of all sorts, they were 1% high and 2% for 50 bond lengths, and 1% high and 13% for 53 coordination numbers. Between like materials the Tauc gap did no better than predicting no change. There were too few cases to judge dielectric constant κ. No formation energy or thermal conductivity was compared.", "properties": {"density": {"bar": "met", "least_change_taken_as_resolved": "10%"}, "Young's modulus": {"bar": "missed, with an error in a change of 20%, against a bar of 13% and 44% for predicting no change", "least_change_taken_as_resolved": "22%"}, "refractive index": {"bar": "missed, with an error in a change of 11%, against a bar of 3.5% and 22% for predicting no change", "least_change_taken_as_resolved": "13%"}, "mean bond length": {"bar": "missed, with an error in a change of 2.7% among films, against a bar of 2% and 22% for predicting no change", "least_change_taken_as_resolved": "4%"}, "mean coordination number": {"bar": "missed, with an error in a change of 13% (15% among films), against a bar of 10% and 69% for predicting no change", "least_change_taken_as_resolved": "17%"}}, "failed": {"Tauc gap, between like materials": "an error in a change of 29%, against a bar of 9% and 24% for predicting no change"}}, "remarks": ["Tauc's line is fitted to the cells' mean r²SCAN spectrum of independent electrons, raised by that much, where α is 100,000 to 400,000 cm⁻¹."], "density_g_per_cm3": {"mean": 4.574, "standard_error": 0.023, "cells": 6}, "youngs_modulus_gpa": {"mean": 24.844, "standard_error": 0.687, "cells": 6}, "refractive_index": {"mean": 3.167, "standard_error": 0.026, "cells": 4}, "static_dielectric_constant": {"mean": 12.821, "standard_error": 0.704, "cells": 3}, "tauc_gap_ev": {"mean": 1.184, "standard_error": 0.031, "cells": 4}, "mean_coordination": {"mean": 2.877, "standard_error": 0.006, "cells": 6}, "mean_bond_length_angstrom": {"mean": 2.443, "standard_error": 0.0, "cells": 6}, "formation_energy_ev_per_atom": {"mean": -0.052, "standard_error": 0.003, "cells": 6}, "reuss_lower_bound_on_youngs_modulus_gpa": 21.865, "neighbours": {"As": {"As": {"number": 1.639, "median_distance_angstrom": 2.498}, "Ge": {"number": 0.847, "median_distance_angstrom": 2.477}, "Se": {"number": 0.546, "median_distance_angstrom": 2.422}}, "Ge": {"As": {"number": 1.173, "median_distance_angstrom": 2.477}, "Ge": {"number": 0.256, "median_distance_angstrom": 2.501}, "Se": {"number": 2.34, "median_distance_angstrom": 2.402}}, "Se": {"As": {"number": 0.518, "median_distance_angstrom": 2.422}, "Ge": {"number": 1.601, "median_distance_angstrom": 2.402}}}, "spectrum": {"note": "Near and below the gap it includes the defect states that so fast a quench leaves.", "photon_energy_ev": [0.2, 0.7, 1.2, 1.7, 2.2, 2.7, 3.2, 3.7, 4.2], "epsilon_2": [0.0, 1.218, 1.147, 2.39, 5.268, 7.6, 9.25, 10.132, 11.111]}, "notes_on_the_results": {"remarks": ["Cell 2 gave no response to a field. Its ε∞ was very uneven or far too large, as a level in the gap can make it, and is left out.", "HSE06's highest filled and lowest empty levels at Γ, which may be a defect's, lie 0.96, 0.74, 1.35, 0.91 eV apart in the cells. It puts the six levels on each side of the gap 0.41 eV further apart, on average, than r²SCAN does.", "The cells' own indices are 3.201, 3.217, 3.109, 3.139, and those cells' mean density is 4.547 g/cm³."]}, "run_times": ["melt and quench on a learned NEP in LAMMPS, and an anneal on PET-MAD-S 1.6, 6 runs (100 atoms): 1,124 to 1,145 s each on 4 vCPUs (AMD EPYC).", "r²SCAN+rVV10 relaxation in VASP, 6 runs (100 atoms): 463 to 1,043 s each on 16 vCPUs (AMD EPYC, Intel Xeon).", "r²SCAN response to a field in VASP, 4 runs (100 atoms): 1,121 to 3,859 s each on 16 vCPUs (AMD EPYC, Intel Xeon).", "r²SCAN+rVV10 force constants in VASP, 4 runs (100 atoms): 545 to 1,627 s each on 16 vCPUs (AMD EPYC, Intel Xeon).", "r²SCAN+rVV10 elastic constants in VASP, 6 runs (100 atoms): 542 to 1,271 s each on 16 vCPUs (AMD EPYC, Intel Xeon).", "HSE06 levels in VASP, 4 runs (100 atoms): 158 to 265 s each on 16 vCPUs (AMD EPYC, Intel Xeon).", "r²SCAN optical spectrum in VASP, 4 runs (100 atoms): 422 to 759 s each on 16 vCPUs (AMD EPYC)."]}